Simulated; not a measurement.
{"formula": "Cs2LiV3F12", "space_group": "R-3", "property": "effective masses", "method": {"name": "r²SCAN+U without spin–orbit coupling or phonons, as the bare bands' conductivity masses, averaged over each edge's carriers at 300 K", "program": "The DFT code and BoltzTraP2 26.3.1"}, "notes": ["A carrier's mass is the harmonic mean over directions.", "The distance to the next band is the least at one k-point, among the states within 0.1 eV of the edge.", "A density-of-states mass is that of one band with both spins which would hold as many carriers.", "The moments are held in their order, which a real crystal may have lost at 300 K. Another order, even of nearly the same energy, can halve or double a heavy mass.", "Values are capped at 50 mₑ. A heavier mass is only rough, and the interpolation's noise can make it far too light.", "These masses can depend strongly on the U, and with the same U two codes differed by a quarter in one of our tests. Real carriers in such a crystal may hop as small polarons, which are left out.", "Coordinates of k are in the reciprocal axes of the conventional cell.", "The remaining notes are on the crystal's structure and ground state.", "In our tests on five chlorides and bromides, the gap in r²SCAN with a U was up to 1.5 eV too narrow. We have tested no fluoride, whose gap may be several eV too narrow.", "r²SCAN+U can choose the wrong magnetic order, or give one to a crystal that really has none.", "With a U, an order of the d orbitals can distort a crystal far more than it really does."], "caution": "Some of these results are doubtful; see the notes after them.", "structure": {"cell": {"a": 7.374, "c": 17.724}, "sites": [["Cs", "6c", 0, 0, 0.3696], ["Li", "3a", 0, 0, 0], ["V", "9d", 0.5, 0, 0.5], ["F", "18f", 0.0683, 0.5283, 0.603], ["F", "18f", 0.074, 0.5419, 0.8547]], "relaxed_in": "r²SCAN+U (U = 1 eV on V)", "starting_structure": "a calculated one from the Materials Project"}, "values": {"electron_mass_mₑ": "over 50", "electron_masses_by_direction_mₑ": {"in the ab plane": "over 50", "along c": "over 50"}, "electron_density_of_states_mass_mₑ": 15, "effective_density_of_conduction_states_at_300_K_per_cm3": 1.5e+21, "conduction_bottom_at": "zone-boundary point k = (0, 0, 1.5)", "distance_to_the_next_conduction_band_of_its_spin_eV": 0.01, "distance_to_the_conduction_bottom_of_the_other_spin_eV": 1.23, "hole_mass_mₑ": 36, "hole_masses_by_direction_mₑ": {"in the ab plane": 28, "along c": "over 50"}, "hole_density_of_states_mass_mₑ": 9.6, "effective_density_of_valence_states_at_300_K_per_cm3": 7.5e+20, "valence_top_at": "Γ", "distance_to_the_next_valence_band_of_its_spin_eV": 0.01, "distance_to_the_valence_top_of_the_other_spin_eV": "over 3"}, "ground_state": {"method": "r²SCAN+U", "program": "dft", "energy_above_hull_meV_per_atom": 0, "magnetic_order": "ferromagnetic", "kind_of_order_is_decided_in_this_method": false}, "notes_on_the_results": {"notes": ["Electrons, whose edge lies at the zone-boundary point k = (0, 0, 1.5): 67 mₑ in the ab plane and 72 along c, with a harmonic mean of 69. Their density-of-states mass, that of one band with both spins which would hold as many carriers as all their valleys do, is 15.0 mₑ. At the edge's own wavevector, the next band of its spin lies 0.11 eV higher. Among the states within 0.1 eV of the edge, that vertical distance falls to about 0.01 eV. The other spin's edge lies about 1.23 eV higher.", "Holes, whose edge lies at Γ: 28.4 mₑ in the ab plane and 84 along c, with a harmonic mean of 36.4. Their density-of-states mass, that of one band with both spins which would hold as many carriers as all their valleys do, is 9.60 mₑ. At the edge's own wavevector, the next band of its spin lies 0.09 eV lower. Among the states within 0.1 eV of the edge, that vertical distance falls to about 0.01 eV. The other spin's edge lies about 3.37 eV lower.", "The gap of these bands, 1.71 eV, is well under HSE06's, 3.31, but HSE06 can overstate the gaps of such compounds, so either may be the nearer.", "The remaining notes are on the crystal's structure and ground state.", "The crystal's structure is within 0.1 Å of space group R-3m.", "The crystal's relaxation began in space group R-3m with 18 atoms in the primitive cell, and didn't keep that symmetry.", "The magnetic order is undecided, since the lowest states are too close to rank with confidence."], "on_the_method": {"known_error": "We have no test on magnets or on bands as narrow as its electrons' and holes', whose masses depend strongly on the functional and the U, and whose real carriers often hop as small polarons."}}, "run_times": {"this_property": ["r²SCAN+U single point with band energies, 4 runs (18 atoms, 256 k-points, spin-polarised): from 34 s (bands at 62 k-points) to 89 s (bands at 320 k-points) on 16 vCPUs, summing to 3.2 min.", "BoltzTraP2, band interpolation and Boltzmann transport (18 atoms, 8 bands, 66 irreducible k-points): 6 s on 4 vCPUs (Intel Xeon).", "Together these used 52 vCPU-minutes."]}}